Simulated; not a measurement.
{"formula": "Na3GaNp3S8", "space_group": "R-3m", "property": "electric field gradients and quadrupole couplings", "method": {"name": "r²SCAN", "program": "dft", "known_error": "In our tests on 74 crystals, none a known magnet or with a U, 83 quadrupole couplings lay typically 10% from the measured ones, but small ones can be far off, and in four salts with nearly degenerate d orbitals Fe's Mössbauer splittings were mostly 1.6 to 3 times too large."}, "notes": ["The gradients are for atoms at rest. Vzz is the tensor's principal value of largest size. A coupling is the size of eQVzz/h, for the isotope's tabulated quadrupole moment Q (Stone, IAEA, INDC(NDS)-0833, 2021). A site's number counts its element's sites in the structure's order.", "Spin–orbit coupling is left out, which can move the gradients at and beside Np. In our tests it moved some heavy elements' by next to nothing, and Bi's in Bi₂Se₃ by over half.", "The gradients are those of the magnetic state, whose order, uneven filling of the orbitals or slight distortion can give a site a gradient or an asymmetry that the structure's symmetry forbids. Where it makes a site's atoms differ, the largest is given. An NQR line leaves out the hyperfine field of that order, which would split it.", "The remaining notes are on the crystal's structure and ground state.", "A partly filled 5f shell has several states in r²SCAN, and a calculation can end in one that is up to 0.1 eV per atom above the lowest, with another gap and another ranking of the magnetic orders.", "The ground state's moments on neptunium are the spins alone, without the orbital moments that spin–orbit coupling brings. The real moments on neptunium, and their order, may be quite different, or they may vanish.", "r²SCAN puts the filled 5f levels of neptunium too high and the empty ones too low, which can close a gap, and then makes its magnetic order unreliable.", "r²SCAN can give a metal moments that are too large, or that the real one lacks, and can choose the wrong order."], "caution": "Some of these results are doubtful; see the notes after them.", "values": {"sites": {"Na": {"Vzz_1e21_V_per_m2": -0.34, "asymmetry": 0.28, "isotope": "23Na", "quadrupole_coupling_size_MHz": 0.864, "highest_NQR_line_MHz": 0.438}, "Ga": {"Vzz_1e21_V_per_m2": -0.62, "asymmetry": 0.0, "Vzz_axis": "along c", "isotope": "69Ga", "quadrupole_coupling_size_MHz": 2.55, "highest_NQR_line_MHz": 1.27}, "Np": {"Vzz_1e21_V_per_m2": null}, "S1": {"Vzz_1e21_V_per_m2": 0.53, "asymmetry": 0.0, "isotope": "33S", "quadrupole_coupling_size_MHz": 0.882, "highest_NQR_line_MHz": 0.441}, "S2": {"Vzz_1e21_V_per_m2": 4.89, "asymmetry": 0.05, "isotope": "33S", "quadrupole_coupling_size_MHz": 8.2, "highest_NQR_line_MHz": 4.1}}}, "structure": {"cell": {"a": 7.954, "c": 19.855}, "sites": [["Na", "9d", 0.5, 0, 0.5], ["Ga", "3a", 0, 0, 0], ["Np", "9e", 0.5, 0, 0], ["S", "6c", 0, 0, 0.256], ["S", "18h", 0.1535, 0.8465, 0.071]], "relaxed_in": "r²SCAN", "starting_structure": "a calculated one from the Alexandria database"}, "ground_state": {"method": "r²SCAN", "program": "dft", "energy_above_hull_meV_per_atom": 89, "magnetic_order": "ferromagnetic", "kind_of_order_is_decided_in_this_method": false}, "notes_on_the_results": {"notes": ["In 10²¹ V/m², Vzz comes out as +23.2 (asymmetry 0.94) at Np. That isn't given as a value, since the f shell may be partly filled, and this calculation can't be relied on for which of its orbitals are filled.", "By Löwdin's projections, Ga's p orbital along the axis of Vzz holds 0.57 electrons, and the two across it 0.54 each on average. These counts move charge from anions to cations, so they compare only between sites with like neighbours, and to about 0.03 electron. In our tests an imbalance of under 0.2 electron followed the gradient poorly.", "At Na, S1 and S2, a coarser mesh of k-points may change the gradient by up to a quarter, or by 0.04 × 10²¹ V/m² where it is small.", "Where the asymmetry is near 1, Vzz's sign and axis say little.", "The remaining notes are on the crystal's structure and ground state.", "The magnetic order is undecided, since the lowest states are too close to rank with confidence."]}, "run_times": {"this_property": ["r²SCAN single point with electric field gradients, 2 runs (15 atoms, spin-polarised): 98 s (320 k-points) and 1.8 min (8×8×8 k-mesh) on 16 vCPUs (AMD EPYC).", "r²SCAN single point (15 atoms, 400 k-points, spin-polarised): 61 s on 16 vCPUs (AMD EPYC).", "Together these used 71 vCPU-minutes."]}}